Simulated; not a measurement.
{"material": "amorphous Lu₄₀Hf₃₇Al₂₃ oxide", "family": "amorphous high-κ oxides", "design": {"base": "Al", "second": "Hf", "second_percent": 37, "third": "Lu", "third_percent": 40, "fourth": null, "fourth_percent": 0, "nitrogen": 0}, "nominal_atomic_percent": {"Al": 8.57, "Hf": 13.78, "Lu": 14.9, "O": 62.76}, "method": "The learned potential PET-MAD-S 1.6 cooled 6 melts of about 102 atoms (starting temperature 4400 to 4500 K) at 96 to 98 K/ps, with its pressure corrected to DFT's, to 45% of their starting temperature, and then to 300 K in a few ps. r²SCAN+rVV10 then relaxed each glass's atoms and volume at 0 K. Springs kept the hot anions from pairing. So fast a quench leaves more disorder than a real glass has, and the composition may really crystallise or unmix. VASP then calculated the cells in r²SCAN+rVV10 at one k-point, without spin. A cell counts as relaxed if no force is over 0.15 eV/Å. A learned potential proposes how the ions follow a strain or a field, and directions in which it slides are pinned. That can leave one cell's modulus a fifth too high. The moduli are Voigt's averages, an upper bound. Neighbours are counted within 1.32 times the cation's usual distance to its three nearest anions, and their means are over the cations. The mean bond length averages each kind of bond's median. The formation energy is from the elements' crystals and molecules, whose runs had their own cutoff and k-meshes, with no correction. The electrons' responses are plain r²SCAN's. The spectrum is of independent electrons on a finer mesh, with the empty bands raised by HSE06's shift. Tauc's line is fitted where α is 30,000 to 200,000 per cm, and no gap is given where it ends well below the cells' lowest transitions. The index is at 633 nm, from ε∞ in a finite field, with that spectrum's dispersion.", "check_against_measurements": {"summary": "Against measurements on dense films and bulk glasses of oxides and oxynitrides, this method's mean error, and its root-mean-square error in a change, were: density 1% low and 5% (45 cases); Young's modulus 18% low and 21% (29 cases); index 1% high and 3% (34 cases); dielectric constant κ 3% low and 37% (76 cases); Tauc gap 13% low and 23% (31 cases, and 1 with no value). Over amorphous materials of all sorts, they were 1% high and 2% for 50 bond lengths, and 1% high and 13% for 53 coordination numbers. No formation energy or thermal conductivity was compared.", "properties": {"density": {"bar": "met", "least_change_taken_as_resolved": "12%"}, "Young's modulus": {"bar": "missed, with an error in a change of 21% (23% among films), against a bar of 11% and 64% for predicting no change", "least_change_taken_as_resolved": "26%"}, "refractive index": {"bar": "missed, with an error in a change of 4.1% among films, against a bar of 3.5% and 19% for predicting no change", "least_change_taken_as_resolved": "7%"}, "dielectric constant κ": {"bar": "missed, with an error in a change of 37% (45% among films), against a bar of 15% and 90% for predicting no change", "least_change_taken_as_resolved": "57%"}, "Tauc gap": {"bar": "missed, with an error in a change of 23%, against a bar of 9% and 39% for predicting no change", "least_change_taken_as_resolved": "26%"}, "mean bond length": {"bar": "missed, with an error in a change of 2.7% among films, against a bar of 2% and 22% for predicting no change", "least_change_taken_as_resolved": "4%"}, "mean coordination number": {"bar": "missed, with an error in a change of 13% (15% among films), against a bar of 10% and 69% for predicting no change", "least_change_taken_as_resolved": "17%"}}}, "density_g_per_cm3": {"mean": 8.247, "standard_error": 0.051, "cells": 6}, "youngs_modulus_gpa": {"mean": 132.364, "standard_error": 4.249, "cells": 6}, "refractive_index": {"mean": 1.963, "standard_error": 0.006, "cells": 4}, "static_dielectric_constant": {"mean": 14.92, "standard_error": 0.424, "cells": 4}, "tauc_gap_ev": {"mean": 5.451, "standard_error": 0.081, "cells": 4}, "mean_coordination": {"mean": 5.838, "standard_error": 0.051, "cells": 6}, "mean_bond_length_angstrom": {"mean": 2.11, "standard_error": 0.003, "cells": 6}, "formation_energy_ev_per_atom": {"mean": -3.641, "standard_error": 0.003, "cells": 6}, "reuss_lower_bound_on_youngs_modulus_gpa": 116.42, "neighbours": {"Al": {"O": {"number": 4.472, "median_distance_angstrom": 1.796}}, "Hf": {"O": {"number": 6.202, "median_distance_angstrom": 2.098}}, "Lu": {"O": {"number": 6.297, "median_distance_angstrom": 2.25}}, "O": {"Al": {"number": 0.617, "median_distance_angstrom": 1.796}, "Hf": {"number": 1.357, "median_distance_angstrom": 2.098}, "Lu": {"number": 1.492, "median_distance_angstrom": 2.25}}}, "spectrum": {"note": "Near and below the gap it includes the defect states that so fast a quench leaves.", "photon_energy_ev": [4.5, 5.0, 5.5, 6.0, 6.5, 7.0, 7.5, 8.0, 8.5], "epsilon_2": [0.0, 0.002, 0.055, 0.294, 0.877, 1.854, 3.01, 3.714, 4.223]}, "notes_on_the_results": {"remarks": ["HSE06's highest filled and lowest empty levels at Γ, which may be a defect's, lie 5.16, 5.38, 5.20, 4.96 eV apart in the cells. It puts the six levels on each side of the gap 1.17 eV further apart, on average, than r²SCAN does.", "Tauc's line is fitted to the cells' mean r²SCAN spectrum of independent electrons, raised by that much, where α is 30,000 to 200,000 cm⁻¹. α first reaches 10,000 cm⁻¹ at 5.60 eV and 100,000 cm⁻¹ at 6.45 eV.", "The cells' own indices are 1.959, 1.948, 1.976, 1.969, and those cells' mean density is 8.216 g/cm³."]}, "run_times": ["melt and quench on the learned potential PET-MAD-S 1.6 (with VASP's single points, to correct its pressure), 6 runs (102 atoms): 10,967 to 13,220 s each on 4 vCPUs (AMD EPYC).", "r²SCAN+rVV10 relaxation in VASP, 6 runs (102 atoms): 1,483 to 3,365 s each on 16 vCPUs (AMD EPYC, Intel Xeon).", "r²SCAN response to a field in VASP, 4 runs (102 atoms): 1,562 to 7,819 s each on 16 vCPUs (AMD EPYC, Intel Xeon).", "r²SCAN+rVV10 force constants in VASP, 4 runs (102 atoms): 890 to 2,291 s each on 16 vCPUs (AMD EPYC, Intel Xeon).", "r²SCAN+rVV10 elastic constants in VASP, 6 runs (102 atoms): 1,748 to 3,504 s each on 16 vCPUs (AMD EPYC, Intel Xeon).", "HSE06 levels in VASP, 4 runs (102 atoms): 334 to 1,114 s each on 16 vCPUs (AMD EPYC, Intel Xeon).", "r²SCAN optical spectrum in VASP, 4 runs (102 atoms): 1,200 to 2,764 s each on 16 vCPUs (AMD EPYC, Intel Xeon)."]}